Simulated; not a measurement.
{"formula": "InAs", "space_group": "F-43m", "property": "a dopant's or impurity's charge states, levels and formation energy", "of": {"defect": "Be on In's site"}, "series": ["Guests on In's site in InAs (F-43m)", "Be on In's site in different crystals"], "results": {"r²SCAN+rVV10": {"method": {"name": "r²SCAN+rVV10 supercell at one k-point, searched from several starting structures in PBEsol, corrected for its size, and set against HSE06's band edges, with the energies of the states that are stable or nearly so from a larger supercell of 128 atoms at four k-points", "program": "VASP 6.6.1 for the supercells and the alignment of the band edges, and our DFT code for the host's permittivities, gap in HSE06 and competing phases, with our own scripts for the search, the relaxations and the size correction", "known_error": "As it's run here, 23 levels of single acceptors were 0.20 eV from measured ones on average, or 48% of their mean depth, and mostly too deep. It gave no value for 1 more, which may be the harder ones. For impurities of all sorts it missed our pass mark in Ge, since it lacked over a fifth of the levels and it often mistook the change from one guest to another: 29 levels were 24% of the gap off on average, and mostly too high. The tests of the method as it's run here weren't blind: the calculation, and our rules for which values count, were refined after results on those cases had been seen, though nothing was fitted to them. With earlier builds and no larger supercell, a blind test missed our pass mark on 15 acceptors, whose depths were 0.20 eV from measured ones on average (75% of the mean depth), and mostly too large. Formation energies were checked only for 8 interstitial 3d metals in Si, and were 0.43 eV (16%) from measured ones on average, and mostly too low.", "formation_energies": "They are VASP's, all raised by 0.03 eV, which is our DFT code's difference from it on single points at a charge of −1, each with its own elements. That is because VASP's PAW files here are lighter."}, "values": {"host_band_gap_in_HSE06_eV": 0.43, "stable_charges": [0, -1], "transition_levels": [{"charges": "0/-1", "rests_on": "a hydrogen-like model with r²SCAN's band mass", "above_valence_band_eV": 0.02, "below_conduction_band_eV": 0.4, "kind": "shallow acceptor"}], "formation_energy_with_fermi_level_at_valence_band_top_eV": {"0": 0.8, "-1": 0.82}, "formation_energy_with_fermi_level_in_mid_gap_eV": 0.61, "growth_for_these_energies": {"favours_the_defect": "most", "chemical_potentials_from_elements_at_0_K_eV": {"Be": -0.11, "In": -0.42}, "in_equilibrium_with": ["solid Be₃As₂ from our own calculations", "solid BeAs₂ (structure by analogy)"]}}, "bader_charges": {"method": "Bader's partition of r²SCAN+rVV10's density in our DFT code, on VASP's structures and spins, in units of e. They are usually much smaller than formal charges.", "by_the_cell's_charge": {"−1": {"guest": 1.57, "atom_that_it_replaces": 0.84, "nearest_neighbours": [{"element": "As", "count": 4, "mean_charge": -1.05, "in_the_perfect_crystal": -0.84}]}}}, "second_code": {"method": "Our DFT code repeated the stable states in r²SCAN+rVV10 as single points on VASP's structures and spins, with its own PAW files and its own energies of the elements. It then searched each for a lower electronic state, with the spin free and the atoms held. The structures, the band edges, any change in a larger supercell and any hydrogen-like estimate are taken from the first calculation, so those aren't checked.", "formation_energy_from_the_elements_in_mid_gap": {"VASP_eV": 0.9, "dft_eV": 0.93, "difference_as_percent": 3.1}, "search_by_charge": {"−1": "It found no state more than 0.05 eV lower."}}}, "HSE06": {"method": {"name": "HSE06 supercell at one k-point, with the atoms relaxed from where r²SCAN+rVV10 left them after a search in PBEsol, and corrected for its size, with r²SCAN+rVV10's changes of energy in a larger supercell of 128 atoms at four k-points", "program": "Our DFT code, after the semilocal runs in VASP 6.6.1, with our own scripts for the search, the relaxations and the size correction", "known_error": "As it's run here, 22 levels of single acceptors were 0.12 eV from measured ones on average, or 29% of their mean depth. It gave no value for 2 more, which may be the harder ones. For impurities of all sorts it missed our pass mark in Ge, since it lacked over a fifth of the levels and it often mistook the change from one guest to another: 30 levels were 24% of the gap off on average, and mostly too high. The tests of the method as it's run here weren't blind: the calculation, and our rules for which values count, were refined after results on those cases had been seen, though nothing was fitted to them."}, "values": {"host_band_gap_eV": 0.43, "stable_charges": [0, -1], "transition_levels": [{"charges": "0/-1", "rests_on": "a hydrogen-like model with r²SCAN's band mass", "above_valence_band_eV": 0.02, "below_conduction_band_eV": 0.4, "kind": "shallow acceptor"}]}}, "DD-RSH-CAM": {"method": {"name": "DD-RSH-CAM supercell at one k-point, with the atoms relaxed from where r²SCAN+rVV10 left them after a search in PBEsol, and corrected for its size, with r²SCAN+rVV10's changes of energy in a larger supercell of 128 atoms at four k-points", "program": "Our DFT code, after the semilocal runs in VASP 6.6.1, with our own scripts for the search, the relaxations and the size correction", "known_error": "As it's run here, 20 levels of single acceptors were 0.53 eV from measured ones on average, or 122% of their mean depth, and mostly too deep. We count that as a miss. It gave no value for 4 more, which may be the harder ones. For impurities of all sorts it missed our pass mark in Ge, since it lacked over a fifth of the levels and it often mistook the change from one guest to another: 30 levels were 23% of the gap off on average, and mostly too high. The tests of the method as it's run here weren't blind: the calculation, and our rules for which values count, were refined after results on those cases had been seen, though nothing was fitted to them."}, "values": {"host_band_gap_eV": 0.53, "stable_charges": [0, -1], "transition_levels": [{"charges": "0/-1", "rests_on": "a hydrogen-like model with r²SCAN's band mass", "above_valence_band_eV": 0.02, "below_conduction_band_eV": 0.51, "kind": "shallow acceptor"}]}}}, "agreement": "The functionals r²SCAN+rVV10, HSE06 and DD-RSH-CAM agree that this defect can turn negative (an acceptor level), and that it is stable at a charge of 0 and −1. A level counts here however deep it is, and needn't dope the crystal. The one level that can be compared is (0/−1): r²SCAN+rVV10, HSE06 and DD-RSH-CAM make it shallow by the same hydrogen-like model, and differ by 1% of the gap. These results aren't independent: the hybrids start from r²SCAN+rVV10's structures and spins, or from each other's, and try no other charge, and r²SCAN+rVV10 takes HSE06's band edges.", "formation_energy_from_the_elements_in_mid_gap": {"about": "The guest comes from its element at 0 K, and any atom that it replaces returns to its own, so no compound limits their chemical potentials. The Fermi level is in the middle of HSE06's gap, and each method has its own lowest charge there. The elements have r²SCAN's structures and magnetic orders in each method, but for weak moments and moves worth under 0.05 eV, and any change that r²SCAN found in a larger supercell is added in each. Unless it's noted otherwise, the r²SCAN and rev-vdW-DF2 values are VASP's, shifted by our DFT code's difference from it on single points in r²SCAN. The HSE06 value comes from the same code and supercells as its levels, with no dispersion forces. The rev-vdW-DF2 value comes from single points in VASP on r²SCAN's structures and spins, at each charge within 0.5 eV of the lowest in r²SCAN. HSE06's and rev-vdW-DF2's formation energies haven't been checked against measurements.", "r²SCAN+rVV10": {"program": "VASP, shifted towards our DFT code", "charge": -1, "energy_eV": 0.93}, "HSE06": {"program": "our DFT code", "charge": -1, "energy_eV": 0.89, "by_charge_with_fermi_level_at_valence_band_top_eV": {"−1": 1.1}}, "rev-vdW-DF2": {"program": "VASP, shifted towards our DFT code", "charge": -1, "energy_eV": 0.44}, "agreement": {"on_the_sign": "they agree", "spread_eV": 0.49, "spread_as_percent_of_the_mean_size": 65}}, "explaining_quantities": {"about": "These are for the first supercell, and the charges that came out stable, except those whose energy is only an estimate. Each functional relaxes from the last one's structure, and stops once it's predicted to gain under 8 meV more (16 in r²SCAN, after its first step), so distances may be a few hundredths of an Å off its own minimum, or still the last one's. One k-point can split bonds that should be equal, by as much as 6% for a soft centre in a narrow gap, and so a splitting of that size doesn't show a real distortion. A guest's move off its site may be false too. Orbitals are Kohn–Sham ones at the supercell's one k-point, which misses the band edges, and count from that functional's own valence-band top with no correction for the cell's charge, so they aren't transition levels. The nearest atoms needn't all be bonded.", "host_band_edges_on_r²SCAN+rVV10's_structure_with_the_mean_potentials_aligned": {"r²SCAN+rVV10": {"valence_band_top_eV": 0.0, "conduction_band_bottom_eV": 0.13}, "HSE06": {"valence_band_top_eV": -0.16, "conduction_band_bottom_eV": 0.26}}, "host_static_permittivity_in_HSE06_principal_values": [14.7, 14.7, 14.7], "r²SCAN+rVV10": {"moments_and_shares": "within VASP's atomic spheres", "nearest_atoms_of_the_replaced_atom_Å": {"As": [2.63, 2.63, 2.64, 2.64]}, "by_charge": {"-1": {"nearest_atoms_Å": {"As": [2.33, 2.33, 2.34, 2.34]}, "guest_off_its_site_Å": 0.07, "largest_move_of_a_host_atom_Å": 0.34, "the_cell's_moment_μB": 0, "highest_filled_orbital": {"eV": -0.06, "percent_on_the_guest": 0}, "lowest_empty_orbital": {"eV": 1.57, "percent_on_the_guest": 1}}}}, "HSE06": {"moments_and_shares": "Hirshfeld's and Voronoi's, in our DFT code", "nearest_atoms_of_the_replaced_atom_Å": {"As": [2.63, 2.63, 2.64, 2.64]}, "by_charge": {"-1": {"no_atom_moved_in_this_functional": true, "nearest_atoms_Å": {"As": [2.33, 2.33, 2.34, 2.34]}, "guest_off_its_site_Å": 0.07, "largest_move_of_a_host_atom_Å": 0.34, "the_cell's_moment_μB": 0, "highest_filled_orbital": {"eV": -0.12, "percent_on_the_guest": 1}, "lowest_empty_orbital": {"eV": 1.97, "percent_on_the_guest": 2}}}}, "DD-RSH-CAM": {"moments_and_shares": "Hirshfeld's and Voronoi's, in our DFT code", "nearest_atoms_of_the_replaced_atom_Å": {"As": [2.63, 2.63, 2.64, 2.64]}, "by_charge": {"-1": {"no_atom_moved_in_this_functional": true, "nearest_atoms_Å": {"As": [2.33, 2.33, 2.34, 2.34]}, "guest_off_its_site_Å": 0.07, "largest_move_of_a_host_atom_Å": 0.34, "the_cell's_moment_μB": 0, "highest_filled_orbital": {"eV": -0.1, "percent_on_the_guest": 1}, "lowest_empty_orbital": {"eV": 2.06, "percent_on_the_guest": 2}}}}}, "structure": {"host": {"relaxed_in": "r²SCAN+rVV10", "relaxed_by": "our DFT code", "cell": {"a": 6.082}, "sites": [["In", "4a", 0, 0, 0], ["As", "4c", 0.25, 0.25, 0.25]], "starting_structure": "a measured one from the Crystallography Open Database"}, "defect_in_r²SCAN+rVV10": {"supercell_vectors_Å": [[9.123, 0.0, -9.123], [0.0, 9.123, -9.123], [9.123, 9.123, 0.0]], "the_16_nearest_atoms_from_the_guest_by_charge_Å": {"-1": [["As", -1.37, -1.29, 1.38], ["As", 1.38, -1.29, -1.36], ["As", 1.33, 1.4, 1.33], ["As", -1.32, 1.41, -1.32], ["In", 0.05, -2.92, -2.98], ["In", -2.99, -2.92, 0.05], ["In", -0.03, -2.92, 3.0], ["In", 3.0, -2.92, -0.03], ["In", -2.97, 0.12, -2.97], ["In", 2.98, 0.11, 2.98], ["In", 3.0, 0.05, -2.98], ["In", -2.99, 0.05, 3.0], ["In", -0.02, 3.04, -2.97], ["In", -2.97, 3.04, -0.01], ["In", 2.98, 3.04, 0.03], ["In", 0.03, 3.04, 2.98]]}}}, "notes": {"on all the methods": ["Charges from +1 to −1 were calculated, in a supercell of 54 atoms whose images lie 12.9 Å apart. There, at one mean-value k-point, away from Γ, VASP relaxed twelve defect structures with PBEsol, and then, with r²SCAN+rVV10, the best at each charge that the defect held. A relaxation stops, often at its first step in the second functional, once it is predicted to gain under 4 meV more in the first or 8 meV in the second (16 after its first step), and that gain is counted. One that runs out of steps may have up to 50 meV left. The size correction (after Kumagai and Oba) uses a static permittivity of 14.7, from our DFT code's perturbation theory with HSE06. Of the structures in PBEsol, 4 began from random distortions, at a charge of −1. Where PBEsol left other forms near the best there, the lowest few were relaxed in r²SCAN+rVV10 too. That stage found no clearly lower state that is counted.", "At a charge of −1, it has 4 As at 2.34 Å, where In had 4 As at 2.63 Å.", "Only the nearest neighbours are listed, so longer bonds may be left out.", "Every value leaves out spin–orbit coupling, which in r²SCAN+rVV10 narrows the host's gap by 0.11 eV (80%).", "The host was relaxed with its symmetry kept. On a coarser k-mesh that both codes took, VASP's gap with the supercell's PAW files differs from our DFT code's in HSE06 by −0.006 eV (−1.5%), and in DD-RSH-CAM by −0.042 eV (−7.8%). The conduction-band bottom is set by our DFT code's gap, so depths below it from VASP's cells would change by as much against VASP's own.", "DD-RSH-CAM's share of exact exchange comes from the electronic permittivity in HSE06, since r²SCAN nearly closes the gap, and wasn't made self-consistent. Fitted to the screening in the random-phase approximation on r²SCAN's bands, its inverse range is 1.17 Å⁻¹.", "Spin–orbit coupling closes the host's gap in r²SCAN, or nearly does, and may invert its bands, so that gap's change may understate how far the edges move.", "The search can still miss a lower structure. In 91 settled defects of a random sample, twelve further random starting structures at each charge that they held lowered the least energy at some Fermi level by over 0.1 eV in 11, in r²SCAN's first supercell. The median of those falls was 0.4 eV (17% of the gap), and the largest 1.9 eV. Counting unstable charges too, 27 of 424 states fell by over 0.1 eV. This record's values include no such further random structures.", "To scale any error here, 0.1 eV is 23% of this crystal's gap in HSE06. The tests and other runs of ours that the methods' notes cite mostly used earlier builds of the programs."], "on r²SCAN+rVV10": ["Aligned by the mean electrostatic potential, HSE06's valence-band top lies 0.16 eV below r²SCAN+rVV10's, and its conduction-band bottom 0.14 eV above r²SCAN+rVV10's, whose gap is 0.13 eV with the supercell's settings. Unless it is said below, a deep level stays put while those edges move, so its depth changes by that edge's shift.", "With r²SCAN+rVV10, VASP also relaxed the states that are stable or nearly so in a larger supercell, of 128 atoms whose images lie 17.2 Å apart, and corrected them likewise. That changed their energies by −0.06 eV at −1. In that cell they and the perfect crystal were last relaxed with four k-points in place of one, which by itself changed their energies by up to 0.01 eV. The results include those changes, while the structures are the first cell's. Any other charge takes the change of the nearest one that was repeated. Counting from the valence-band top, the first cell alone gave (0/−1) shallow, about 0.023 eV from the valence-band top by a hydrogen-like model.", "The level (0/−1) is shallow: no deeper state of its hole was found by a search that began in PBEsol, and a hydrogen-like model with a calculated band mass of 0.37 free-electron masses binds it by roughly 0.023 eV.", "The chemical potentials rest on energies at 0 K in r²SCAN+rVV10, by our DFT code, of the elements, the host and any competing phases, each relaxed within its symmetry and searched for lower magnetic states in small cells. Those phases were picked from lists of known and predicted crystals by earlier calculations and learned potentials' estimates, so one may have been missed. Unmeasured cells that seem to be only the host with a little of the guest weren't counted.", "The potentials depend on a compound of which our lists have no measured structure. If it isn't really so stable, the defect would usually cost less."], "on HSE06": ["Our DFT code then relaxed the perfect cell and two of the defect's structures in HSE06, on the same lattice but without dispersion forces. The perfect cell's atoms hardly moved. The valence-band top is the perfect cell's highest level, moved by HSE06's step from its k-point to the true top, and the gap of 0.4 eV is HSE06's by our DFT code.", "At each structure's end our DFT code searched for a lower electronic state, with the net spin free. The atoms were held in that search, so it can miss a state that is lower only once they have moved. For the states that count it found none more than 0.03 eV lower.", "With r²SCAN+rVV10, VASP also relaxed the states that are stable or nearly so in a larger supercell, of 128 atoms whose images lie 17.2 Å apart, and corrected them likewise. That changed their energies by −0.06 eV at −1. In that cell they and the perfect crystal were last relaxed with four k-points in place of one, which by itself changed their energies by up to 0.01 eV. HSE06 wasn't run in that cell, and its energies at those charges are given the same changes. Any other charge takes the change of the nearest one that was repeated.", "As the Fermi level rises through the gap, the defect's charge goes from 0 to −1. (0/−1) is shallow: no deeper state of its hole was found, and a hydrogen-like model with a calculated band mass of 0.37 free-electron masses binds it by roughly 0.023 eV. No positive state was found to be stable in the gap.", "Counting from the valence-band top, the study from r²SCAN+rVV10's energies, in the same gap, has (0/−1) shallow, about 0.023 eV from the valence-band top by a hydrogen-like model.", "In HSE06 some of the charge is in a band at a charge of 0, so that state is left out.", "The defect's own relaxation in HSE06 gained 0.00 eV at −1.", "These further numbers aren't settled. A state at a charge of 0 isn't counted, since some of the charge is in a band. If it is counted, then by HSE06's own states, at 0 and −1, (0/−1) lies 0.06 eV above the valence-band top. The energy of so spread a hole depends on the cell. At its one k-point, the perfect crystal's highest filled level lies 0.16 eV below the valence-band top, and the hole gains up to 0.09 eV by exchange with itself.", "A shallow level's depth isn't the hybrid's own, since the model takes the mass and permittivity that the study in r²SCAN used."], "on DD-RSH-CAM": ["Our DFT code then relaxed the perfect cell and two of the defect's structures in DD-RSH-CAM, on the same lattice but without dispersion forces. The perfect cell's atoms hardly moved. The valence-band top is the perfect cell's highest level, moved by DD-RSH-CAM's step from its k-point to the true top, and the gap of 0.5 eV is DD-RSH-CAM's by our DFT code. DD-RSH-CAM's share of exact exchange falls from 100% at short range to 8% at long range, which is the inverse of the crystal's electronic permittivity, and is half way between at 0.4 Å.", "At each structure's end our DFT code searched for a lower electronic state, with the net spin free. The atoms were held in that search, so it can miss a state that is lower only once they have moved. For the states that count it found none more than 0.03 eV lower.", "With r²SCAN+rVV10, VASP also relaxed the states that are stable or nearly so in a larger supercell, of 128 atoms whose images lie 17.2 Å apart, and corrected them likewise. That changed their energies by −0.06 eV at −1. In that cell they and the perfect crystal were last relaxed with four k-points in place of one, which by itself changed their energies by up to 0.01 eV. DD-RSH-CAM wasn't run in that cell, and its energies at those charges are given the same changes. Any other charge takes the change of the nearest one that was repeated.", "As the Fermi level rises through the gap, the defect's charge goes from 0 to −1. (0/−1) is shallow: no deeper state of its hole was found, and a hydrogen-like model with a calculated band mass of 0.37 free-electron masses binds it by roughly 0.023 eV. No positive state was found to be stable in the gap.", "Counting from the valence-band top, the study from r²SCAN+rVV10's energies, in HSE06's gap of 0.4 eV, has (0/−1) shallow, about 0.023 eV from the valence-band top by a hydrogen-like model.", "In DD-RSH-CAM some of the charge is in a band at a charge of 0, so that state is left out.", "The defect's own relaxation in DD-RSH-CAM gained 0.00 eV at −1.", "These further numbers aren't settled. A state at a charge of 0 isn't counted, since some of the charge is in a band. If it is counted, then by DD-RSH-CAM's own states, at 0 and −1, (0/−1) lies 0.13 eV above the valence-band top. The energy of so spread a hole depends on the cell. At its one k-point, the perfect crystal's highest filled level lies 0.14 eV below the valence-band top, and the hole gains up to 0.14 eV by exchange with itself.", "A shallow level's depth isn't the hybrid's own, since the model takes the mass and permittivity that the study in r²SCAN used."]}, "run_times": ["HSE06 single point, with a search for lower states, in our DFT code (54 atoms): 255 s on 8 vCPUs (AMD EPYC).", "HSE06 relaxation, with a search for lower states, in our DFT code (54 atoms): 146 s on 8 vCPUs (AMD EPYC).", "HSE06 band edges of the host in our DFT code (2 atoms): 5 s on 16 vCPUs (AMD EPYC).", "HSE06 relaxation, with a search for lower states, in our DFT code, 2 runs (54 atoms): 19 s each on one H200.", "DD-RSH-CAM single point, with a search for lower states, in our DFT code (54 atoms): 230 s on 8 vCPUs (AMD EPYC).", "DD-RSH-CAM relaxation, with a search for lower states, in our DFT code (54 atoms): 110 s on 8 vCPUs (AMD EPYC).", "DD-RSH-CAM band edges of the host in our DFT code (2 atoms): 8 s on 16 vCPUs (AMD EPYC).", "DD-RSH-CAM relaxation, with a search for lower states, in our DFT code, 2 runs (54 atoms): 20 to 21 s each on one H200.", "HSE06 single point of a reference in our DFT code, 2 runs (1 to 2 atoms): 12 to 15 s each on 8 vCPUs (AMD EPYC).", "r²SCAN+rVV10 single point, with a search for lower states, in our DFT code, 2 runs (54 atoms): 44 to 70 s each on 8 vCPUs (AMD EPYC, Intel Xeon).", "r²SCAN+rVV10 single point of a reference in our DFT code, 2 runs (1 to 2 atoms): 3 to 5 s each on 8 vCPUs (AMD EPYC, Intel Xeon)."]}